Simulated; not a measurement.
{"formula": "SrAu4Al4", "space_group": "I4/m", "property": "Bader charges", "method": {"name": "r²SCAN, with Bader's analysis of the density", "program": "our DFT code", "known_error": "In our tests on over 100 crystals, our DFT code's and VASP's mean charges of an element differed by 0.01 e in the median, and by about 0.3 e at most, in perchlorates, where our DFT code's match a calculation with all the electrons."}, "notes": ["A Bader charge is not an oxidation state: in a salt it's usually smaller, and in an alloy it also counts how the atoms share the space.", "Our own script averages the atoms' charges, and gives any maximum of the density on a bond between two like atoms of a non-metal or metalloid to those atoms.", "Electrons between the atoms, as in an electride, count as an atom's unless the density has a maximum there.", "The values leave out spin–orbit coupling."], "structure": {"cell": {"a": 8.818, "c": 4.788}, "sites": [["Sr", "2a", 0, 0, 0], ["Au", "8h", 0.1902, 0.3256, 0], ["Al", "8h", 0.1119, 0.6085, 0]], "relaxed_in": "r²SCAN", "starting_structure": "a calculated one from the Alexandria database"}, "values": {"mean_charges_e": {"Sr": 1.5, "Au": -2.24, "Al": 1.87}, "mean_basin_volumes_Å3": {"Sr": 22.1, "Au": 33.7, "Al": 7.3}}, "ground_state": {"method": "r²SCAN", "program": "our DFT code", "energy_above_hull_meV_per_atom": 17, "magnetic_order": "none"}, "run_times": {"this_property": ["Our DFT code, r²SCAN single point with Bader charges (9 atoms, 648 k-points): 38 s on 4 vCPUs (AMD EPYC)."]}}